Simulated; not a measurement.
{"formula": "MgAg2Zn2Ga2", "space_group": "C2/m", "property": "optical response and colour of a metal", "method": {"name": "r²SCAN", "program": "dft", "known_error": "In our tests on 21 metals, its reflectance near 633 nm missed the measured one by 4 percentage points in the median, but by 19 to 28 in copper, TiN and AuAl₂, and in an earlier test by 38 in VN."}, "notes": ["The spectrum is that of independent particles, without local fields or spin–orbit coupling. The free electrons' damping isn't calculated, but taken as 0.1 eV. The transitions between bands are smeared by 0.1 eV, and their lifetimes, which would smooth peaks and dips, are left out.", "A reflectance is a flat surface's at normal incidence, and the colour is that of its mirror reflection in daylight. They and ε are means over polarisations. The film is free-standing and has that mean ε, and the sunlight is AM1.5G. The sphere is far smaller than the wavelength, and a value for a range is a mean over photon energy. The dip is the lowest clear local minimum from 390 to 750 nm, and its place is only rough.", "r²SCAN puts the filled d bands of Ag too high, so any transitions from them begin too low, in a true metal by some tenths of an eV.", "The lowest plasmon is taken as the first energy at which ε₁ rises through zero with an ε₂ under 2, or under 5 if that zero is sharp. The strongest peak of energy loss can lie far higher. Over 8 eV ε₁ often grazes zero, so the plasmon can be many eV wide, and another zero could have counted. Its energy hasn't been tested against measurement."], "values": {"unscreened_plasma_energy_of_free_electrons_eV": 7.49, "least_unscreened_plasma_energy_over_polarisations_eV": 5.25, "polarisation_of_plasmon_and_onset": "in the direction in which the crystal conducts best", "lowest_plasmon_eV": 12.19, "interband_onset_eV": null, "reflectance_percent": {"450 nm": 74, "550 nm": 74, "633 nm": 77, "650 nm": 78}, "permittivity_at_633_nm": {"ε1": -22, "ε2": 18}, "dip_in_reflectance": {"wavelength_nm": 480, "reflectance_percent": 73}, "interband_ε2": {"0.5 eV": 99, "0.75 eV": 81, "1 eV": 58, "1.25 eV": 34, "1.5 eV": 29, "2 eV": 17, "3 eV": 12, "5 eV": 2.5}, "plasmonic_quality_−ε1/ε2_at_633_nm": 1.2, "colour_CIELAB": {"L*": 89, "a*": 2, "b*": 0, "C*": 2}, "sunlight_absorbed_by_an_opaque_piece_percent": 20, "daylight_through_a_10_nm_film_percent": 19, "width_of_hyperbolic_range_eV": 0.0, "absorption_of_a_small_sphere_in_water_um2_per_um3": {"400 to 700 nm": 8.9, "700 to 1350 nm": 2.1}, "mean_interband_ε2_from_800_to_2500_nm": 58}, "structure": {"cell": {"a": 8.798, "b": 3.859, "c": 6.907, "beta": 93.54}, "sites": [["Mg", "2a", 0, 0, 0], ["Ag", "4i", 0.43, 0, 0.2983], ["Zn", "4i", 0.1436, 0, 0.4305], ["Ga", "4i", 0.2818, 0, 0.832]], "relaxed_in": "r²SCAN", "starting_structure": "a calculated one from the Alexandria database"}, "ground_state": {"method": "r²SCAN", "program": "dft", "energy_above_hull_meV_per_atom": 71, "magnetic_order": "none"}, "notes_on_the_results": {"notes": ["The free electrons' plasma energy is 7.49 eV (8.5 along b, 8.3 nearly perpendicular to the ab plane and 5.2 at 6° from a). The plasmon is given for light polarised in the direction in which the crystal conducts best. With the transitions between bands, the lowest plasmon lies at 12.19 eV, where that polarisation's ε₁ rises through zero and ε₂, with the free electrons' part, is 0.88.", "For light polarised in the direction in which the crystal conducts best, the ε₂ of the transitions between bands is already over 1 at 0.3 eV, the lowest energy that is looked at, so no onset is given. A clear window, in which it stays under 1 just above the plasmon, is looked for only where the plasmon lies under 5 eV.", "At 633 nm, by axis, ε is −31 + 18i at 18° from c, −26 + 16i along b and −8.9 + 21i at 14° from a. Depending on the polarisation, the reflectance runs from 64 to 84%, a contrast of 20 points.", "The absorption of a small sphere of it in water has no strong, clear peak between 0.5 and 5 eV, but rises to 177 μm² per μm³ by 5 eV. The sphere's plasmon needs ε₁ near −3.5 and a small ε₂."]}, "run_times": {"this_property": ["r²SCAN single point with independent-particle optics (7 atoms, 540 k-points, 270-point k-mesh for the optics, 87 bands, k·p interpolation between the k-points): 66 s on 4 vCPUs (AMD EPYC)."]}}